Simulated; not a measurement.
{"formula": "Cu3TaSe3S", "space_group": "R3m", "property": "electric field gradients and quadrupole couplings", "method": {"name": "r²SCAN", "program": "dft", "known_error": "In our tests on 74 crystals, 83 quadrupole couplings of various elements lay typically 10% from the measured ones, and within 25% four times in five, though small ones can be far off."}, "notes": ["The gradients are for atoms at rest. Vzz is the tensor's principal value of largest size. A coupling is the size of eQVzz/h, for the isotope's tabulated quadrupole moment Q (Stone, IAEA, INDC(NDS)-0833, 2021).", "Spin–orbit coupling is left out, which can move the gradients at and beside Ta. In our tests it moved some heavy elements' by next to nothing, and Bi's in Bi₂Se₃ by over half.", "The remaining notes are on the crystal's structure and ground state.", "r²SCAN puts Cu's and Ag's filled d levels too high, so such a compound's gap is typically 0.6 to 1.1 eV too narrow, and can close."], "values": {"sites": {"Cu": {"Vzz_1e21_V_per_m2": -1.5, "asymmetry": 0.13, "Vzz_axis": "at 45° to its shortest bond (to S)", "isotope": "63Cu", "quadrupole_coupling_size_MHz": 8.0, "highest_NQR_line_MHz": 4.01}, "Ta": {"Vzz_1e21_V_per_m2": -2.51, "asymmetry": 0.0, "isotope": "181Ta", "quadrupole_coupling_size_MHz": 192, "highest_NQR_line_MHz": 41.1}, "Se": {"Vzz_1e21_V_per_m2": -7.52, "asymmetry": 0.13}, "S": {"Vzz_1e21_V_per_m2": -4.5, "asymmetry": 0.0, "isotope": "33S", "quadrupole_coupling_size_MHz": 7.55, "highest_NQR_line_MHz": 3.78}}}, "structure": {"cell": {"a": 7.89, "c": 9.894}, "sites": [["Cu", "9b", 0.1637, 0.8363, 0], ["Ta", "3a", 0, 0, 0.1703], ["Se", "9b", 0.1689, 0.8311, 0.25], ["S", "3a", 0, 0, 0.9368]], "relaxed_in": "r²SCAN", "starting_structure": "a calculated one from the Materials Project"}, "ground_state": {"method": "r²SCAN", "program": "dft", "energy_above_hull_meV_per_atom": 0, "magnetic_order": "none"}, "notes_on_the_results": {"notes": ["Among the atoms of Cu, Vzz lies along 3 different directions.", "By Löwdin's projections, Cu's d orbitals hold 9.75 electrons, and dxy + dx²−y² − (dxz + dyz)/2 − dz² is +0.04, with z along the axis of Vzz. These counts move charge from anions to cations, so they compare only between sites with like neighbours, and to about 0.03 electron. A positive imbalance makes Vzz more positive, but uneven p orbitals, which aren't counted, often outweigh it."]}, "run_times": {"this_property": ["r²SCAN single point with electric field gradients (8 atoms, 256 k-points): 18 s on 4 vCPUs (AMD EPYC).", "r²SCAN single point (8 atoms, 256 k-points): 24 s on 4 vCPUs (AMD EPYC).", "Together these used 2.8 vCPU-minutes."]}}